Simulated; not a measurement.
{"formula": "BaTiO3", "space_group": "R3m", "property": "point defect", "of": {"defect": "La on Ba's site"}, "method": {"name": "r²SCAN supercell at one k-point, searched from several starting structures in PBEsol, relaxed in VASP, given its energies by single points in our DFT code, corrected for its size, and set against HSE06's band edges", "program": "VASP 6.6.1 for the supercells' structures, with our DFT code for their energies, our DFT code for the band edges and the permittivity, and pydefect 0.10.1 for the correction", "known_error": "Twenty donors' levels were 0.15 eV from measured ones on average, but the seven deeper than 0.1 eV were 0.4 off and the worst 1.4; formation energies were 0.5 eV off for Schottky and Frenkel pairs, nearly all in halides, and a like calculation of neutral oxygen vacancies was 0.8 eV off. All those tests but the oxygen vacancies' had VASP's energies for the supercells, and not our DFT code's. The cells weren't relaxed again in our DFT code, which would usually change the energies only slightly."}, "notes": ["Charges from +1 to −1 were calculated, in a supercell of 60 atoms whose images lie 9.8 Å apart. There, at one mean-value k-point, away from Γ, VASP relaxed twelve defect structures with PBEsol, and then, with r²SCAN, the best at each charge that the defect held. A relaxation stops, often at its first step in the second functional, once it is predicted to gain under 4 meV more in the first or 8 meV in the second, and that gain is counted. One that runs out of steps may have up to 50 meV left. The size correction (after Kumagai and Oba) uses a static permittivity of 24 to 46 by axis.", "Where La has a partly filled d or f shell, its levels are less sure, since r²SCAN misplaces such a shell.", "Only the nearest neighbours are listed, so longer bonds may be left out. In such a compound of Ti, HSE06's gap may be too wide as well as too narrow, and the levels' depths err with it. The edges' error also passes into the formation energies of charged states, and of those with a shallow or localised carrier.", "The remaining notes are on the crystal's structure and ground state.", "The gap in r²SCAN is typically 20 to 30% too narrow, by our tests."], "caution": "Some of these results are doubtful; see the notes after them.", "values": {"host_band_gap_eV": 3.96, "stable_charges": [1, 0], "further_charges_may_be_stable": true, "transition_levels": [{"charges": "+1/0", "above_valence_band_eV": null, "below_conduction_band_eV": null}], "formation_energy_with_fermi_level_at_valence_band_top_eV": {"+1": -3.38, "0": null}, "formation_energy_with_fermi_level_in_mid_gap_eV": -1.4, "growth_for_these_energies": {"favours_the_defect": "most", "chemical_potentials_from_elements_at_0_K_eV": {"La": -2.84, "Ba": -1.79}, "in_equilibrium_with": ["solid Ba₄LaTi₅O₁₅ (structure by analogy)"]}, "unpaired_electrons": {"+1": 0, "0": 1}}, "structure": {"cell": {"a": 5.68, "c": 6.994}, "sites": [["Ba", "3a", 0, 0, 0], ["Ti", "3a", 0, 0, 0.4865], ["O", "9b", 0.1635, 0.8365, 0.3496]], "relaxed_in": "r²SCAN", "starting_structure": "a measured one from the Crystallography Open Database"}, "ground_state": {"method": "r²SCAN", "program": "our DFT code", "energy_above_hull_meV_per_atom": 0, "magnetic_order": "none"}, "notes_on_the_results": {"notes": ["Aligned by the mean electrostatic potential, HSE06's valence-band top lies 0.71 eV below r²SCAN's, and its conduction-band bottom 0.42 eV above r²SCAN's, whose gap is 2.82 eV with the supercell's settings. Unless it is said below, a deep level stays put while those edges move, so its depth changes by that edge's shift.", "The formation energies and levels are from single points in our DFT code with r²SCAN, at the same k-point, on the structures that VASP relaxed: the perfect cell's and the defect's at a charge of +1, and also as the trapped electron distorts it. The elements' energies are our DFT code's too, as the chemical potentials are. The structures, the spins, the orbitals that decide which states count and the relaxation that follows a capture are VASP's. So are r²SCAN's own gap and band edges above.", "With r²SCAN, VASP also ran the states that are stable or nearly so in a larger supercell, of 130 atoms whose images lie 12.7 Å apart, but at a charge of 0, a carrier that was held in the first cell didn't stay localised there. So they all keep the first cell's energies, of which that state's is less sure than usual.", "It isn't known whether the defect can turn negative.", "At a charge of +1, it has 12 O at 2.55 to 3.00 Å, where Ba had 12 O at 2.78 to 2.93 Å. At a charge of 0 the defect has the localised electron. 54% of its orbital is on one Ti, with 22% in all on three more Ti nearby. The first Ti's 6 bonds to O, of 1.89 to 2.13 Å, change by between −0.06 and +0.19 Å.", "The following capture's numbers are only for information, and aren't settled, since the energy of one of its two charges isn't. At a charge of 0 the defect can capture a hole from the valence-band top, which frees 3.77 eV. The atoms then move, by 2.1 amu^½ Å in mass-weighted distance, and give 0.61 eV to phonons, so the emission peaks at 3.16 eV. Of that relaxation, 0.30 eV is the correction for the cell's size, mostly for the ions' polarisation beyond it. The motion and its forces are only those within the cell. By the forces that set off that motion, the phonons' mean energy is 66 meV, and so the Huang–Rhys factor is 9.3. That makes the band 0.47 eV wide at half its height in the cold, and 0.51 eV at 300 K. The two states' parabolas cross 4.1 eV up, which is the classical barrier to capture without light. Any error in HSE06's gap passes into these energies.", "At a charge of 0 the electron was trapped only in the first supercell, so it may be shallow, and that charge's energy and levels aren't settled.", "These numbers aren't settled, and are only for information. With the Fermi level at the valence-band top, the formation energy came out at 0.40 eV at a charge of 0. A localised carrier's energy is from an orbital of the distorted cell without it, and moves with its band edge from r²SCAN to HSE06. Counted from the valence-band top, the runs put the level (+1/0) at 3.77 eV.", "O₂ is taken as no richer than at 1000 K and 1 bar, and all else is at 0 K. With the Fermi level less than 3.38 eV above the valence-band top its energy is below zero, so it would form until it had pushed the Fermi level back."]}, "run_times": {"this_property": ["Our DFT code, r²SCAN single point, 5 runs: from 6 s (5 atoms, 128 k-points) to 30 s (60 atoms, 1 k-point, charged cell) on 4 vCPUs, summing to 81 s.", "Our DFT code, HSE06 single point with band energies (5 atoms, 128 k-points, bands at 2 k-points): 14 s on 16 vCPUs (AMD EPYC).", "Our DFT code, r²SCAN single point with band energies, 2 runs (5 atoms, 250 k-points): 6 s (bands at 4 k-points) and 11 s (bands at 22 k-points) on 4 vCPUs.", "Our DFT code, r²SCAN DFPT Γ-point phonons, permittivity and Born charges with their ground state (5 atoms, 128 k-points, 128-point k-mesh for the density and further k-points of its own for the field's response): 19 s on 4 vCPUs (AMD EPYC).", "pydefect, finite-size charge corrections, 21 runs: 2 to 3 s each on 4 vCPUs, summing to 52 s.", "Its runs, timed or not, include those on the perfect crystal, and any on an element, but not those behind its hull of competing phases."]}}